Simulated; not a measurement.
{"formula": "Y2MgCo9", "space_group": "R3m", "property": "magnetic moments under pressure", "method": {"name": "r²SCAN, from cells of slightly less and more volume with the shape and atoms relaxed, at 0 K", "program": "dft", "known_error": "In our tests of r²SCAN on three strongly magnetic metals, the net moment's fall with pressure was within 12% of the measured one in two of them, but three times too small in YFe₂, and in 29 crystals whose d ln m/d ln V was 1 or more, another meta-GGA found no magnetic order in half, and typically differed by a factor of two in the rest."}, "notes": ["The remaining notes are on the crystal's structure and ground state.", "r²SCAN puts the magnetic metals Cr, Fe and Co too low in energy beside many of their compounds, so one that has been made can seem unstable, most of all where that element is among its competing phases.", "r²SCAN can give a metal moments that are too large, or that the real one lacks, and can choose the wrong order."], "caution": "Some of these results are doubtful; see the notes after them.", "values": {"log_moment_slope_with_log_volume": 0.69, "hydrostatic_bulk_modulus_GPa": 125}, "structure": {"cell": {"a": 4.982, "c": 23.622}, "sites": [["Y", "3a", 0, 0, 0], ["Y", "3a", 0, 0, 0.148], ["Mg", "3a", 0, 0, 0.287], ["Co", "3a", 0, 0, 0.4759], ["Co", "3a", 0, 0, 0.6455], ["Co", "3a", 0, 0, 0.813], ["Co", "9b", 0.1653, 0.8347, 0.5606], ["Co", "9b", 0.1674, 0.8326, 0.3959]], "relaxed_in": "r²SCAN", "starting_structure": "a guess, made by putting other elements into another crystal's structure, and relaxing or resizing it with learned potentials"}, "ground_state": {"method": "r²SCAN", "program": "dft", "energy_above_hull_meV_per_atom": 19, "magnetic_order": "ferromagnetic"}, "notes_on_the_results": {"notes": ["With 2% less and more volume (steps of 0.02 in ln V), and the shape and atoms relaxed, in the same magnetic order, the pressure changes by +2.60 and −2.39 GPa, which is a bulk modulus of 125 GPa. Each 1% of volume changes a by 0.39% and c by 0.22%.", "The integral of the spin density's size, which is 1.59 μB per atom, changes by −1.45% when squeezed and by +1.32% when stretched, so d ln m/d ln V is 0.69. The net moment changes by −0.193 and +0.162 μB per formula unit.", "Its elastic constants didn't settle whether the structure is mechanically stable, and these results are for it with its symmetry kept."]}, "run_times": {"this_property": ["r²SCAN relaxation in a fixed cell, 5 runs (12 atoms, 500 k-points, spin-polarised): from 3.5 min (4 steps) to 6.2 min (6 steps) on 16 vCPUs (Intel Xeon), summing to 23 min."]}}